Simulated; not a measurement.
{"formula": "HfTaFe2", "space_group": "P4/mmm", "property": "relaxed structure and formation energy", "method": {"name": "r²SCAN", "program": "our DFT code", "known_error": "On magnetic metals in our tests, it missed measured formation enthalpies by 0.08 eV per atom and volumes by 2% on average. Its competing phases and elements may have used any of our builds. Put on one zero, their energies agreed within 0.13 meV per atom in nine of ten, but about one magnetic run in fifty ended in another state."}, "notes": ["A learned potential took the relaxation's first steps, and DFT finished it. No distortion of lower symmetry was looked for, except any that an order of spins or orbitals brings, so the crystal may be unstable against one.", "The values with spin–orbit coupling rest on a further run, with no atom moved and the spins started along c. All the others leave it out. In our tests on six compounds, our DFT code and VASP differed by 0.01 eV per atom on average in the coupling's effect on the formation energy.", "The hull is built from a list of measured and predicted phases of these elements, in the same method. Most of those were relaxed by a learned potential and then loosely by DFT, which in a few left the potential's cell as it was.", "In our tests the cohesive energies of 22 transition metals missed by 0.4 eV per atom on average, and a compound carries its elements' errors in proportion.", "The states at the Fermi level are averaged over about 0.1 eV.", "The formation energy is relative to hcp Hf, bcc Ta and ferromagnetic bcc Fe.", "r²SCAN puts the magnetic metals Cr, Fe and Co too low in energy beside many of their compounds, so one that has been made can seem unstable, most of all where that element is among its competing phases. In our tests, the formation energies of CoSb, Co₂P, Zr₂Co, HfCo₂, FeGe, FeSi and Cr₃Si lay about 0.1 to 0.2 eV per atom above measured ones, but those of Pt's alloys with Cr or Fe (CrPt₃, FePt, FePt₃ and Fe₃Pt) lay about as far below.", "r²SCAN can give a metal moments that are too large, or that the real one lacks, and can choose the wrong order."], "structure": {"cell": {"a": 4.415, "c": 3.047}, "sites": [["Hf", "1a", 0, 0, 0], ["Ta", "1c", 0.5, 0.5, 0], ["Fe", "2e", 0, 0.5, 0.5]], "relaxed_in": "r²SCAN", "before_relaxation": {"source": "a calculated one from the Alexandria database", "space_group": "P4/mmm", "cell": {"a": 4.388, "c": 3.088}, "sites": [["Hf", "1a", 0, 0, 0], ["Ta", "1c", 0.5, 0.5, 0], ["Fe", "2e", 0, 0.5, 0.5]]}}, "values": {"formation_energy_eV_per_atom": -0.077, "energy_above_hull_meV_per_atom": 118, "cohesive_energy_eV_per_atom": 5.99, "band_gap_eV": 0.0, "states_at_fermi_level_per_eV_per_atom": 0.56, "unenhanced_sommerfeld_coefficient_mJ_per_K2_per_mol_of_atoms": 1.32, "density_g_per_cm3": 13.17, "volume_Å3_per_atom": 14.85, "magnetic_order": "antiferromagnetic", "kind_of_order_is_decided_in_this_method": true, "net_moment_μB_per_formula_unit": 0.0, "formation_energy_with_spin_orbit_eV_per_atom": -0.093, "band_gap_with_spin_orbit_eV": 0.0, "states_at_fermi_level_with_spin_orbit_per_eV_per_atom": 0.59, "dimensions_of_bonding": 3, "is_polar": false, "nearest_neighbours_Å": {"Hf–Fe": 2.68, "Ta–Fe": 2.68}, "neighbours": {"Hf": "8 Fe at 2.68 Å, 2 Hf at 3.05 Å and 4 Ta at 3.12 Å", "Ta": "8 Fe at 2.68 Å, 2 Ta at 3.05 Å and 4 Hf at 3.12 Å", "Fe": "4 Hf at 2.68 Å, 4 Ta at 2.68 Å and 6 Fe (2 at 3.05 and 4 at 3.12 Å)"}, "lowest_mixture_of_other_formulas": [{"formula": "HfFe2", "space_group": "Fd-3m", "share_of_atoms": 0.75, "formation_energy_eV_per_atom": -0.256, "structure_is_from": "the Materials Project"}, {"formula": "Ta", "space_group": "P-42_1m", "share_of_atoms": 0.25, "formation_energy_eV_per_atom": -0.01, "lies_below_the_elements_reference": true, "structure_is_from": "the Materials Project"}], "energy_above_that_mixture_meV_per_atom": 118}, "notes_on_the_results": {"notes": ["Another structure of this formula, one built by analogy in space group Fm-3m, lies 4 meV per atom below the crystal, which counts as a tie, and has nearly the same volume."]}, "run_times": {"relaxation_and_ground_state": ["The learned potential PET-OMat, first guess at the structure, which DFT may not use (4 atoms): 9 s on 4 vCPUs (Intel Xeon).", "Our DFT code, r²SCAN single point, 4 runs (4 atoms, spin-polarised): from 6 s (144 k-points) to 22 s (512 k-points, light settings) on 4 vCPUs, summing to 66 s.", "Our DFT code, r²SCAN relaxation, 2 runs (4 atoms, spin-polarised): 11 s (648 k-points, 5 steps) and 24 s (512 k-points, 8 steps) on 4 vCPUs.", "Our DFT code, r²SCAN relaxation, 5 runs (spin-polarised): from 7 s (8 atoms, 288 k-points, 5 steps) to 28 s (8 atoms, 300 k-points, 5 steps) on 16 vCPUs, summing to 74 s.", "Our DFT code, r²SCAN single point, 17 runs (light settings): from 6 s (4 atoms, 504 k-points) to 72 s (16 atoms, 160 k-points, spin-polarised) on 4 vCPUs (Intel Xeon), summing to 6.5 min.", "Our DFT code, r²SCAN single point, 2 runs (8 atoms, 1,792 k-points, spin-polarised): 21 to 43 s each on 16 vCPUs.", "Our DFT code, r²SCAN single point with band energies (8 atoms, 1,792 k-points, bands at 186 k-points, spin-polarised): 53 s on 16 vCPUs (Intel Xeon).", "Our DFT code, r²SCAN single point with density of states (8 atoms, 245 k-points, 1,960-point k-mesh for the density of states, spin-polarised): 14 s on 16 vCPUs (Intel Xeon).", "Our DFT code, r²SCAN+SOC single point with density of states (8 atoms, 245 k-points, 1,960-point k-mesh for the density of states): 59 s on 16 vCPUs (Intel Xeon).", "Together these used 1.7 vCPU-hours."]}}